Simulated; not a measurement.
{"formula": "La3YRh8", "space_group": "R3m", "property": "orbital make-up of the electronic states", "method": {"name": "r²SCAN, with Löwdin's projections of the states", "program": "our DFT code", "known_error": "In our tests on 61 crystals, our DFT code and VASP agreed within 0.05 eV on a centre and 1 point on a share nine times in ten, but another choice of orbitals often changes a share by 10 to 60% of itself, and typically moves a centre by 0.1 eV, or by 0.3 for an early metal's d and 0.7 for a metal's p."}, "notes": ["Our DFT code projects the states on free atoms' orbitals, made orthogonal by Löwdin's method, and our own script averages over energy, so counts and shares are approximate.", "A shell's centre is the mean energy of the middle 80% of its filled states, over all its element's atoms, and its marks are the means around their 10% and 90% points. Its count includes its share of the bonds, so a formally empty shell has one too.", "Energies are from the Fermi level, and states are counted down to −12 eV, or −17 for La 5d and Y 4d. A shell may have gaps between its marks, so its centre is a mean and needn't be a level. Weight in a distant band can pull a mark far out, and the centre too.", "Densities of states are of both spins, and are converged to about 5%, except beside narrow peaks and in dips. Those at the Fermi level are averaged over about 0.1 eV, so beside a steep edge they take in its tail.", "The rest of the states lies in shells that aren't named, such as most elements' outer s, or in no orbital, as between the atoms. Most metals' empty p shells aren't projected on, so their neighbours' counts and shares take in part of that weight.", "The d shells of La and Y are wide enough to take in part of the neighbours' states, so their weight in the filled states and at the Fermi level can be too high.", "The f shell of La is empty in the free atom, so its count is mixed in from other states, and its weight in the filled states and at the Fermi level depends much on the projection."], "structure": {"cell": {"a": 5.384, "c": 26.407}, "sites": [["La", "3a", 0, 0, 0], ["La", "3a", 0, 0, 0.1247], ["La", "3a", 0, 0, 0.4997], ["Y", "3a", 0, 0, 0.6249], ["Rh", "3a", 0, 0, 0.3121], ["Rh", "3a", 0, 0, 0.8124], ["Rh", "9b", 0.1672, 0.8328, 0.3944], ["Rh", "9b", 0.1665, 0.8335, 0.8969]], "relaxed_in": "r²SCAN", "starting_structure": "a calculated one from the Alexandria database"}, "values": {"filled_shells": {"La 5d": {"electrons_per_atom": 2.2, "centre_eV": -2.64, "lower_mark_eV": -4.3, "upper_mark_eV": -0.8}, "La 4f": {"electrons_per_atom": 0.2, "centre_eV": -1.83, "lower_mark_eV": -3.7, "upper_mark_eV": -0.5}, "Y 4d": {"electrons_per_atom": 1.9, "centre_eV": -2.55, "lower_mark_eV": -5.1, "upper_mark_eV": -0.7}, "Rh 4d": {"electrons_per_atom": 8.3, "centre_eV": -2.37, "lower_mark_eV": -4.1, "upper_mark_eV": -0.7}}, "states_at_the_fermi_level_per_eV_per_atom": 0.42, "mean_states_per_eV_per_atom_in_ranges_from_the_fermi_level": {"−1.5 to 0 eV": 1.36, "−0.3 to 0 eV": 0.55, "0 to 0.3 eV": 0.44, "0 to 1.5 eV": 0.57}, "shares_at_the_fermi_level_percent": {"Rh 4d": 71, "La 5d": 15, "Y 4d": 4, "La 4f": 2, "the rest": 9}, "states_at_the_fermi_level_per_eV_per_atom_of_its_element": {"La 5d": 0.24, "La 4f": 0.032, "Y 4d": 0.19, "Rh 4d": 0.44}}, "ground_state": {"method": "r²SCAN", "program": "our DFT code", "energy_above_hull_meV_per_atom": 14, "magnetic_order": "none"}, "notes_on_the_results": {"notes": ["Within 1.5 eV of the Fermi level the density of states, per eV and atom and averaged over about 0.1 eV, is highest (2.83) at −1.00 eV. It stays above half of that from −1.28 to −0.78 eV. Within 1.5 eV of the Fermi level it is lowest (0.33) at +1.25 eV."]}, "run_times": {"this_property": ["Our DFT code, r²SCAN single point with density of states (12 atoms, 8×8×8 k-mesh, 14×14×14 k-mesh for the density of states): 1.8 min on 16 vCPUs (AMD EPYC)."]}}